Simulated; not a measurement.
{"formula": "SrIrCl6", "space_group": "C2/m", "property": "band gap", "method": {"name": "HSE06, without phonons or spin–orbit coupling", "program": "The DFT code (and the DFT code for the ground state's spin–orbit coupling)", "known_error": "In our one test on a magnet of a 4d or 5d metal HSE06's gap was about 2 eV wider than the measured one, and in 44 magnetic insulators of 3d metals it missed by 0.7 eV on average."}, "notes": ["HSE06 with spin–orbit coupling isn't set up here for magnets.", "Spin–orbit coupling, which is left out, may change this gap.", "An atomic sphere holds only a third to three quarters of a 4d or 5d ion's spin.", "Coordinates of k are in the reciprocal axes of the conventional cell.", "The remaining notes are on the crystal's structure and ground state.", "The ground state's two gaps alone don't show whether spin–orbit coupling has inverted the bands.", "Without a U, r²SCAN+rVV10 can turn an insulating oxide or halide with moments into a metal.", "The magnetic orders were compared without spin–orbit coupling, which is strong on Ir, and can change which is lowest.", "r²SCAN+rVV10 can give a metal moments that are too large, or that the real one lacks, and can choose the wrong order."], "caution": "The crystal's structure or ground state is in some doubt; see the notes after the results.", "structure": {"cell": {"a": 7.643, "b": 8.507, "c": 6.718, "beta": 114.89}, "sites": [["Sr", "2a", 0, 0, 0], ["Ir", "2d", 0, 0.5, 0.5], ["Cl", "4i", 0.2023, 0, 0.5028], ["Cl", "8j", 0.1135, 0.3142, 0.7821]], "relaxed_in": "r²SCAN+rVV10", "starting_structure": "a calculated one, made by putting other elements into a structure from the Materials Project or the Crystallography Open Database and relaxing it with the learned potential PET-OMat"}, "values": {"band_gap_eV": 1.15, "gap_type": "direct", "valence_top_at": "zone-boundary point k = (0, 0, 0.5)", "conduction_bottom_at": "zone-boundary point k = (0, 0, 0.5)", "least_direct_gap_eV": 1.15, "band_gap_with_spin_orbit_eV": null, "sizes_of_the_largest_moments_within_atomic_spheres_μB": {"Ir": 0.56}}, "ground_state": {"method": "r²SCAN+rVV10", "program": "The DFT code, and the DFT code for spin–orbit coupling, in r²SCAN's locally collinear form", "energy_above_hull_meV_per_atom": 70, "band_gap_eV": 0.0, "band_gap_with_spin_orbit_eV": 0.36, "magnetic_order": "ferromagnetic", "kind_of_order_is_decided_in_this_method": false}, "notes_on_the_results": {"notes": ["Both edges belong to the minority spin.", "The structure was relaxed as a metal's, since r²SCAN+rVV10 leaves it no gap.", "The remaining notes are on the crystal's structure and ground state.", "The crystal's relaxation began in space group R-3m with 8 atoms in the primitive cell, and didn't keep that symmetry.", "The crystal lies 70 meV per atom above another structure of this formula, one built by analogy with a form of BaIrCl₆, in space group C2/c.", "The magnetic order is undecided, since the lowest states are too close to rank with confidence.", "Spin–orbit coupling takes the ground state's largest spin moment from 0.50 to 0.25 μB.", "The run with the coupling has a gap of 0.36 eV, and the ground state has none without it, where one under 0.05 eV counts as none. The spins' common axis was held where it started, and another may be lower in energy.", "With spin–orbit coupling, Ir's spin density can point many ways within each atom, and r²SCAN has no unique form for that. The run with it takes the locally collinear form, which follows the spin's direction at each point. The gap and Ir's spin can depend strongly on that choice, and on the code. The projected form, which is the DFT code's default and takes only the spin along one axis, tends to give narrower gaps, and the multicollinear form wider ones. None is known to be the most accurate."]}, "run_times": {"this_property": ["HSE06 single point with band energies, 2 runs (8 atoms, 100 k-points, bands at 5 k-points, spin-polarised): 49 to 61 s each on 16 vCPUs (Intel Xeon)."]}}